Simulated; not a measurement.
{"material": "amorphous W₆₄Ta₃₆", "family": "amorphous metals", "design": {"base": "Ta", "second": "W", "second_percent": 64, "third": null, "third_percent": 0, "fourth": null, "fourth_percent": 0}, "nominal_atomic_percent": {"Ta": 36.0, "W": 64.0}, "method": "One cell of this glass, which learned potentials quenched from the melt and DFT then relaxed. One cell's values scatter about the glass's. So fast a quench leaves more disorder than a real glass has, and the composition may really crystallise or unmix. VASP then calculated the cells in r²SCAN at one k-point, without spin. A cell counts as relaxed if no force is over 0.15 eV/Å. For the moduli, our DFT code relaxed the atoms of this cell further, to a tolerance of 0.01 eV/Å, in r²SCAN at one k-point, at VASP's volume and with spin treated as in VASP. No atom moved by more than 0.04 Å. Our DFT code then relaxed the atoms again under each of six strains, at ±1%. A cell gives no moduli if an atom then moves by over 0.15 Å. One k-point is coarse for a metal, so a finer mesh could move the moduli either way. The moduli are Voigt's averages, an upper bound. Neighbours are counted within the mean of their solid-angle shells, and their means are over the atoms. The mean bond length is over all those pairs. The check against measurements used each kind of bond's median instead, and not this mean. The formation energy is from the elements' crystals and molecules, whose runs had their own cutoff and k-meshes, with no correction.", "check_against_measurements": {"summary": "Against measurements on amorphous metals, this method's mean error, and its root-mean-square error in a change, were: density 3% high and 9% (31 cases); Young's modulus 9% low and 17% (58 cases, and 2 with no value). Over amorphous materials of all sorts, they were 1% high and 2% for 50 bond lengths, and 1% high and 13% for 53 coordination numbers. No formation energy or thermal conductivity was compared. Magnetisations were compared almost only for alloys rich in Fe, Co and Ni. The spins start parallel, so a dilute alloy can keep a moment here and really be no ferromagnet, as Co₄₅Y₅₅ did, with 0.12 T. Moduli for which DFT relaxed the atoms under strain, as here, weren't compared with measurements. In those that were, a learned potential proposed how the atoms shift, which relaxes them less fully, and so gives stiffer values. So this record's method is probably further below measured moduli, on average, than that comparison shows.", "properties": {"density": {"bar": "missed, with an error in a change of 9%, against a bar of 5.5% and 80% for predicting no change", "least_change_taken_as_resolved": "10%"}, "Young's modulus": {"bar": "unchecked", "least_change_taken_as_resolved": "22%"}}}, "atoms_in_the_cell": {"Ta": 36, "W": 64}, "density_g_per_cm3": 17.564, "youngs_modulus_gpa": 166.332, "mean_coordination": 12.82, "mean_bond_length_angstrom": 2.96, "formation_energy_ev_per_atom": 0.301, "bulk_modulus_gpa": 239.978, "shear_modulus_gpa": 60.07, "failures": [], "structure_from_the_learned_potential": {"cubic_cell_side_angstrom": 11.99, "positions_angstrom": {"Ta": [[2.205, 8.453, 7.98], [0.959, 9.607, 1.974], [1.09, 0.599, 5.263], [2.519, 6.975, 5.464], [9.198, 7.762, 7.662], [5.674, 9.112, 2.874], [7.712, 2.054, 3.804], [7.478, 10.079, 8.53], [3.148, 7.985, 2.881], [1.859, 10.001, 4.732], [11.75, 9.33, 6.664], [10.896, 6.25, 11.869], [4.839, 2.586, 10.734], [4.17, 11.925, 11.653], [11.82, 3.366, 10.669], [0.505, 2.929, 3.262], [5.089, 0.297, 8.723], [1.372, 11.306, 11.954], [2.403, 3.23, 5.686], [5.947, 5.342, 11.023], [6.978, 2.584, 8.738], [1.082, 4.466, 0.808], [6.973, 8.916, 5.767], [8.367, 0.642, 1.563], [9.887, 3.496, 1.58], [9.875, 7.215, 5.001], [11.017, 9.463, 11.551], [8.64, 7.737, 10.548], [2.451, 1.929, 0.767], [5.315, 3.527, 3.613], [10.378, 8.287, 2.261], [10.05, 2.782, 8.61], [6.772, 0.732, 11.055], [2.63, 5.111, 3.177], [8.81, 4.44, 10.986], [10.999, 0.125, 7.092]], "W": [[6.76, 11.792, 6.262], [4.352, 9.547, 5.252], [7.08, 3.369, 0.916], [2.315, 11.388, 7.49], [1.199, 6.065, 10.048], [2.757, 5.534, 7.832], [6.203, 10.874, 1.044], [5.856, 9.762, 10.596], [2.313, 1.056, 10.097], [5.896, 11.951, 3.754], [0.64, 10.595, 9.245], [8.713, 10.95, 11.126], [11.135, 10.372, 4.186], [8.335, 10.589, 3.594], [7.234, 6.36, 6.109], [3.48, 11.121, 2.488], [10.065, 10.151, 8.9], [8.249, 9.34, 1.115], [11.501, 8.036, 9.346], [11.122, 0.391, 10.285], [11.641, 1.563, 0.776], [8.608, 0.443, 8.698], [9.147, 10.515, 6.219], [6.034, 7.818, 0.336], [6.53, 7.539, 8.806], [3.682, 9.221, 0.435], [0.586, 4.195, 7.99], [4.695, 7.31, 7.024], [11.197, 5.592, 2.717], [9.878, 3.782, 4.365], [5.218, 6.836, 4.354], [9.919, 4.917, 6.7], [10.404, 0.975, 3.837], [7.786, 7.584, 3.233], [5.366, 4.854, 8.41], [8.324, 6.162, 1.021], [0.093, 6.696, 7.155], [11.525, 2.62, 6.026], [1.0, 0.194, 2.679], [1.047, 7.134, 1.237], [7.796, 4.946, 3.407], [3.245, 1.659, 3.528], [0.91, 1.649, 8.104], [4.893, 9.762, 7.824], [10.493, 5.59, 9.216], [7.424, 3.866, 6.101], [5.523, 2.185, 6.135], [0.415, 7.667, 3.98], [7.951, 5.262, 8.619], [4.025, 7.347, 9.85], [8.835, 1.719, 6.299], [5.333, 1.516, 1.59], [3.593, 2.707, 8.125], [10.599, 11.128, 1.554], [4.117, 3.91, 1.091], [2.974, 4.303, 10.401], [3.413, 6.345, 0.299], [5.64, 5.862, 1.942], [3.235, 10.282, 9.846], [0.287, 5.089, 5.14], [1.564, 8.507, 11.029], [9.241, 1.817, 11.221], [4.617, 4.756, 5.898], [3.948, 0.172, 5.731]]}}, "structure_relaxed_by_dft": {"cubic_cell_side_angstrom": 12.0, "positions_angstrom": {"Ta": [[2.234, 8.428, 8.011], [0.956, 9.65, 1.977], [1.074, 0.584, 5.234], [2.552, 6.89, 5.508], [9.197, 7.744, 7.684], [5.669, 9.158, 2.886], [7.746, 2.056, 3.815], [7.469, 10.097, 8.514], [3.132, 8.009, 2.899], [1.836, 9.988, 4.726], [11.789, 9.358, 6.726], [10.839, 6.23, 11.93], [4.924, 2.637, 10.78], [4.175, 11.944, 11.656], [11.815, 3.378, 10.651], [0.57, 2.932, 3.281], [5.089, 0.358, 8.659], [1.345, 11.382, 11.919], [2.405, 3.172, 5.691], [5.973, 5.381, 11.076], [6.948, 2.577, 8.676], [1.064, 4.437, 0.803], [6.995, 8.89, 5.761], [8.313, 0.652, 1.606], [9.988, 3.569, 1.517], [9.894, 7.481, 5.0], [11.016, 9.476, 11.583], [8.657, 7.688, 10.596], [2.474, 1.932, 0.77], [5.33, 3.568, 3.627], [10.359, 8.31, 2.231], [10.036, 2.771, 8.616], [6.813, 0.748, 11.027], [2.648, 5.129, 3.185], [8.745, 4.39, 10.997], [11.017, 0.11, 7.088]], "W": [[6.757, 11.732, 6.168], [4.359, 9.539, 5.221], [7.111, 3.41, 1.055], [2.251, 11.378, 7.484], [1.204, 6.084, 10.087], [2.776, 5.512, 7.885], [6.213, 10.883, 0.999], [5.842, 9.764, 10.582], [2.411, 1.091, 10.018], [5.845, 0.035, 3.729], [0.652, 10.578, 9.286], [8.704, 10.953, 11.134], [11.131, 10.333, 4.183], [8.42, 10.495, 3.615], [7.259, 6.335, 6.1], [3.489, 11.152, 2.512], [10.066, 10.142, 8.947], [8.223, 9.34, 1.127], [11.525, 8.034, 9.381], [11.129, 0.414, 10.173], [11.665, 1.581, 0.735], [8.59, 0.441, 8.646], [9.186, 10.46, 6.251], [6.037, 7.81, 0.335], [6.547, 7.557, 8.857], [3.696, 9.236, 0.465], [0.565, 4.199, 7.96], [4.725, 7.355, 7.052], [11.264, 5.631, 2.733], [9.911, 3.772, 4.329], [5.216, 6.83, 4.363], [9.936, 4.953, 6.656], [10.409, 0.928, 3.834], [7.756, 7.629, 3.285], [5.361, 4.942, 8.457], [8.305, 6.14, 1.059], [0.071, 6.677, 7.196], [11.493, 2.608, 6.014], [0.922, 0.236, 2.658], [1.025, 7.146, 1.226], [7.784, 4.955, 3.442], [3.254, 1.693, 3.518], [0.901, 1.653, 8.087], [4.904, 9.832, 7.795], [10.497, 5.568, 9.24], [7.408, 3.829, 6.103], [5.536, 2.111, 6.076], [0.467, 7.672, 3.994], [7.973, 5.252, 8.602], [4.04, 7.32, 9.906], [8.833, 1.651, 6.272], [5.384, 1.497, 1.586], [3.63, 2.755, 8.159], [10.571, 11.199, 1.531], [4.127, 3.892, 1.112], [2.995, 4.315, 10.43], [3.416, 6.344, 0.337], [5.639, 5.877, 1.98], [3.273, 10.28, 9.861], [0.289, 5.092, 5.149], [1.609, 8.542, 11.061], [9.29, 1.774, 11.284], [4.597, 4.763, 5.96], [3.904, 0.164, 5.715]]}}, "run_times": ["melt and quench on the learned potential PET-MAD-S 1.6, 6 runs (100 atoms): 5,080 to 9,577 s each on 4 vCPUs (AMD EPYC, Intel Xeon).", "tight r²SCAN relaxation in our DFT code, 6 runs (100 atoms): 35 to 215 s each on 16 vCPUs (AMD EPYC, Intel Xeon).", "r²SCAN relaxations in our DFT code at a strain of each sign, 26 runs (100 atoms): 67 to 193 s each on 16 vCPUs (AMD EPYC, Intel Xeon)."]}